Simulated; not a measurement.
{"series": "on α-cristobalite SiO₂(101) with 4.9 single silanols per nm²: first SiMe₃(NMe₂) binds at O–H and loses NMe₂ as HNMe₂; and in this step a precursor of Zr displaces the grafted silyl group, which leaves with NMe₂", "what_changes": "the rest of the precursor", "about": "These values are gathered from the members' own records, and the series may have further members that aren't given here. A pair of members is compared in the methods that have both. The methods disagree on it if two put it in opposite orders, each by more than any stated margin, and it's otherwise too close to tell if one is within that margin. Signs are counted likewise. A percentage is null where the mean size is within the margin. Agreement between methods doesn't show that they're right.", "quantities": [{"quantity": "the barrier from the lowest earlier minimum on the surface to the saddle, in eV", "methods_and_checks": ["Plane-wave PAW DFT on slabs in the DFT code, with no zero-point terms. A learned potential proposed the structures, r²SCAN+rVV10 converged them, and any other method is a single point on those. This sort of step hasn't been checked against measurements. Where 17 of our saddles' energies from the gas were set against experiments, mostly for small molecules on silicon and metals, r²SCAN+rVV10 was off by 0.38 eV on average (70% of their mean size), and too low in 16. On the same structures the error was 0.30 eV (55%) in rev-vdW-DF2, 0.28 eV (51%) in RPBE. RPBE has no dispersion term, so can put a state that dispersion binds, as it does a large adsorbed molecule, far too high. The methods' agreement is therefore also counted without it."], "members": [{"member": "Zr(NMe₂)₄", "note": "Its own record lists a doubt. Its saddle is very loose, or another motion's.", "r²SCAN+rVV10": 1.8, "HSE06-D3(BJ)": 2.02, "rev-vdW-DF2": 1.95, "RPBE": 2.95, "ωB97M-V": 1.76}, {"member": "ZrCp(NMe₂)₃", "note": "Its own record lists a doubt.", "r²SCAN+rVV10": 2.19, "HSE06-D3(BJ)": 2.3, "rev-vdW-DF2": 2.27, "RPBE": 2.77, "ωB97M-V": 2.11}], "agreement": {"margin": 0.03, "all methods but RPBE": {"on_each_member's_sign": {"agree": 2, "disagree": 0}, "on_each_pair's_order": {"agree": 1, "disagree": 0}}, "all methods": {"on_each_member's_sign": {"agree": 2, "disagree": 0}, "on_each_pair's_order": {"agree": 0, "disagree": 1}}, "HSE06-D3(BJ) against r²SCAN+rVV10": {"on_each_member's_sign": {"agree": 2, "disagree": 0}, "on_each_pair's_order": {"agree": 1, "disagree": 0}, "mean_difference": 0.165, "mean_absolute_difference_as_percent_of_the_mean_size": 8.3, "mean_absolute_difference_in_changes_between_members_as_percent_of_their_mean_size": 28.2}, "rev-vdW-DF2 against r²SCAN+rVV10": {"on_each_member's_sign": {"agree": 2, "disagree": 0}, "on_each_pair's_order": {"agree": 1, "disagree": 0}, "mean_difference": 0.115, "mean_absolute_difference_as_percent_of_the_mean_size": 5.8, "mean_absolute_difference_in_changes_between_members_as_percent_of_their_mean_size": 17.9}, "ωB97M-V against r²SCAN+rVV10": {"on_each_member's_sign": {"agree": 2, "disagree": 0}, "on_each_pair's_order": {"agree": 1, "disagree": 0}, "mean_difference": -0.06, "mean_absolute_difference_as_percent_of_the_mean_size": 3.0, "mean_absolute_difference_in_changes_between_members_as_percent_of_their_mean_size": 10.3}, "RPBE against r²SCAN+rVV10": {"on_each_member's_sign": {"agree": 2, "disagree": 0}, "on_each_pair's_order": {"agree": 0, "disagree": 1}, "mean_difference": 0.865, "mean_absolute_difference_as_percent_of_the_mean_size": 43.4, "mean_absolute_difference_in_changes_between_members_as_percent_of_their_mean_size": 146.2}}}, {"quantity": "the largest rise on the whole way from the reactants to the products, any desorption included, in eV", "methods_and_checks": ["Plane-wave PAW DFT on slabs in the DFT code, with no zero-point terms. A learned potential proposed the structures, r²SCAN+rVV10 converged them, and any other method is a single point on those. This sort of step hasn't been checked against measurements. Where 17 of our saddles' energies from the gas were set against experiments, mostly for small molecules on silicon and metals, r²SCAN+rVV10 was off by 0.38 eV on average (70% of their mean size), and too low in 16. On the same structures the error was 0.30 eV (55%) in rev-vdW-DF2, 0.28 eV (51%) in RPBE. RPBE has no dispersion term, so can put a state that dispersion binds, as it does a large adsorbed molecule, far too high. The methods' agreement is therefore also counted without it."], "members": [{"member": "Zr(NMe₂)₄", "note": "Its own record lists a doubt. Its saddle is very loose, or another motion's.", "r²SCAN+rVV10": 1.8, "HSE06-D3(BJ)": 2.02, "rev-vdW-DF2": 1.95, "RPBE": 3.45, "ωB97M-V": 1.76}, {"member": "ZrCp(NMe₂)₃", "note": "Its own record lists a doubt.", "r²SCAN+rVV10": 2.19, "HSE06-D3(BJ)": 2.3, "rev-vdW-DF2": 2.27, "RPBE": 3.29, "ωB97M-V": 2.11}], "agreement": {"margin": 0.03, "all methods but RPBE": {"on_each_member's_sign": {"agree": 2, "disagree": 0}, "on_each_pair's_order": {"agree": 1, "disagree": 0}}, "all methods": {"on_each_member's_sign": {"agree": 2, "disagree": 0}, "on_each_pair's_order": {"agree": 0, "disagree": 1}}, "HSE06-D3(BJ) against r²SCAN+rVV10": {"on_each_member's_sign": {"agree": 2, "disagree": 0}, "on_each_pair's_order": {"agree": 1, "disagree": 0}, "mean_difference": 0.165, "mean_absolute_difference_as_percent_of_the_mean_size": 8.3, "mean_absolute_difference_in_changes_between_members_as_percent_of_their_mean_size": 28.2}, "rev-vdW-DF2 against r²SCAN+rVV10": {"on_each_member's_sign": {"agree": 2, "disagree": 0}, "on_each_pair's_order": {"agree": 1, "disagree": 0}, "mean_difference": 0.115, "mean_absolute_difference_as_percent_of_the_mean_size": 5.8, "mean_absolute_difference_in_changes_between_members_as_percent_of_their_mean_size": 17.9}, "ωB97M-V against r²SCAN+rVV10": {"on_each_member's_sign": {"agree": 2, "disagree": 0}, "on_each_pair's_order": {"agree": 1, "disagree": 0}, "mean_difference": -0.06, "mean_absolute_difference_as_percent_of_the_mean_size": 3.0, "mean_absolute_difference_in_changes_between_members_as_percent_of_their_mean_size": 10.3}, "RPBE against r²SCAN+rVV10": {"on_each_member's_sign": {"agree": 2, "disagree": 0}, "on_each_pair's_order": {"agree": 0, "disagree": 1}, "mean_difference": 1.38, "mean_absolute_difference_as_percent_of_the_mean_size": 68.9, "mean_absolute_difference_in_changes_between_members_as_percent_of_their_mean_size": 141.0}}}, {"quantity": "the saddle's energy from the gas, in eV", "methods_and_checks": ["Plane-wave PAW DFT on slabs in the DFT code, with no zero-point terms. A learned potential proposed the structures, r²SCAN+rVV10 converged them, and any other method is a single point on those. This sort of step hasn't been checked against measurements. Where 17 of our saddles' energies from the gas were set against experiments, mostly for small molecules on silicon and metals, r²SCAN+rVV10 was off by 0.38 eV on average (70% of their mean size), and too low in 16. On the same structures the error was 0.30 eV (55%) in rev-vdW-DF2, 0.28 eV (51%) in RPBE. RPBE has no dispersion term, so can put a state that dispersion binds, as it does a large adsorbed molecule, far too high. The methods' agreement is therefore also counted without it."], "members": [{"member": "Zr(NMe₂)₄", "note": "Its own record lists a doubt. Its saddle is very loose, or another motion's.", "r²SCAN+rVV10": 0.77, "HSE06-D3(BJ)": 0.93, "rev-vdW-DF2": 1.06, "RPBE": 3.45, "ωB97M-V": 0.73}, {"member": "ZrCp(NMe₂)₃", "note": "Its own record lists a doubt.", "r²SCAN+rVV10": 0.99, "HSE06-D3(BJ)": 1.08, "rev-vdW-DF2": 1.24, "RPBE": 3.29, "ωB97M-V": 0.9}], "agreement": {"margin": 0.03, "all methods but RPBE": {"on_each_member's_sign": {"agree": 2, "disagree": 0}, "on_each_pair's_order": {"agree": 1, "disagree": 0}}, "all methods": {"on_each_member's_sign": {"agree": 2, "disagree": 0}, "on_each_pair's_order": {"agree": 0, "disagree": 1}}, "HSE06-D3(BJ) against r²SCAN+rVV10": {"on_each_member's_sign": {"agree": 2, "disagree": 0}, "on_each_pair's_order": {"agree": 1, "disagree": 0}, "mean_difference": 0.125, "mean_absolute_difference_as_percent_of_the_mean_size": 14.2, "mean_absolute_difference_in_changes_between_members_as_percent_of_their_mean_size": 31.8}, "rev-vdW-DF2 against r²SCAN+rVV10": {"on_each_member's_sign": {"agree": 2, "disagree": 0}, "on_each_pair's_order": {"agree": 1, "disagree": 0}, "mean_difference": 0.27, "mean_absolute_difference_as_percent_of_the_mean_size": 30.7, "mean_absolute_difference_in_changes_between_members_as_percent_of_their_mean_size": 18.2}, "ωB97M-V against r²SCAN+rVV10": {"on_each_member's_sign": {"agree": 2, "disagree": 0}, "on_each_pair's_order": {"agree": 1, "disagree": 0}, "mean_difference": -0.065, "mean_absolute_difference_as_percent_of_the_mean_size": 7.4, "mean_absolute_difference_in_changes_between_members_as_percent_of_their_mean_size": 22.7}, "RPBE against r²SCAN+rVV10": {"on_each_member's_sign": {"agree": 2, "disagree": 0}, "on_each_pair's_order": {"agree": 0, "disagree": 1}, "mean_difference": 2.49, "mean_absolute_difference_as_percent_of_the_mean_size": 283.0, "mean_absolute_difference_in_changes_between_members_as_percent_of_their_mean_size": 172.7}}}, {"quantity": "the adsorption energy, in eV", "methods_and_checks": ["Plane-wave PAW DFT on slabs in the DFT code, with no zero-point terms. A learned potential proposed the structures, r²SCAN+rVV10 converged them, and any other method is a single point on those. This sort of step hasn't been checked against measurements. Where 17 of our saddles' energies from the gas were set against experiments, mostly for small molecules on silicon and metals, r²SCAN+rVV10 was off by 0.38 eV on average (70% of their mean size), and too low in 16. On the same structures the error was 0.30 eV (55%) in rev-vdW-DF2, 0.28 eV (51%) in RPBE. RPBE has no dispersion term, so can put a state that dispersion binds, as it does a large adsorbed molecule, far too high. The methods' agreement is therefore also counted without it."], "members": [{"member": "Zr(NMe₂)₄", "note": "Its own record lists a doubt.", "r²SCAN+rVV10": -1.03, "HSE06-D3(BJ)": -1.08, "rev-vdW-DF2": -0.89, "RPBE": 0.51, "ωB97M-V": -1.03}, {"member": "ZrCp(NMe₂)₃", "note": "Its own record lists a doubt.", "r²SCAN+rVV10": -1.19, "HSE06-D3(BJ)": -1.23, "rev-vdW-DF2": -1.04, "RPBE": 0.52, "ωB97M-V": -1.21}], "agreement": {"margin": 0.03, "all methods but RPBE": {"on_each_member's_sign": {"agree": 2, "disagree": 0}, "on_each_pair's_order": {"agree": 1, "disagree": 0}}, "all methods": {"on_each_member's_sign": {"agree": 0, "disagree": 2}, "on_each_pair's_order": {"agree": 0, "disagree": 0, "too_close_to_tell": 1}}, "HSE06-D3(BJ) against r²SCAN+rVV10": {"on_each_member's_sign": {"agree": 2, "disagree": 0}, "on_each_pair's_order": {"agree": 1, "disagree": 0}, "mean_difference": -0.045, "mean_absolute_difference_as_percent_of_the_mean_size": 4.1, "mean_absolute_difference_in_changes_between_members_as_percent_of_their_mean_size": 6.3}, "rev-vdW-DF2 against r²SCAN+rVV10": {"on_each_member's_sign": {"agree": 2, "disagree": 0}, "on_each_pair's_order": {"agree": 1, "disagree": 0}, "mean_difference": 0.145, "mean_absolute_difference_as_percent_of_the_mean_size": 13.1, "mean_absolute_difference_in_changes_between_members_as_percent_of_their_mean_size": 6.2}, "ωB97M-V against r²SCAN+rVV10": {"on_each_member's_sign": {"agree": 2, "disagree": 0}, "on_each_pair's_order": {"agree": 1, "disagree": 0}, "mean_difference": -0.01, "mean_absolute_difference_as_percent_of_the_mean_size": 0.9, "mean_absolute_difference_in_changes_between_members_as_percent_of_their_mean_size": 12.5}, "RPBE against r²SCAN+rVV10": {"on_each_member's_sign": {"agree": 0, "disagree": 2}, "on_each_pair's_order": {"agree": 0, "disagree": 0, "too_close_to_tell": 1}, "mean_difference": 1.62, "mean_absolute_difference_as_percent_of_the_mean_size": 146.4, "mean_absolute_difference_in_changes_between_members_as_percent_of_their_mean_size": 106.3}}}, {"quantity": "the reaction energy, in eV", "methods_and_checks": ["Plane-wave PAW DFT on slabs in the DFT code, with no zero-point terms. A learned potential proposed the structures, r²SCAN+rVV10 converged them, and any other method is a single point on those. This sort of step hasn't been checked against measurements. Where 17 of our saddles' energies from the gas were set against experiments, mostly for small molecules on silicon and metals, r²SCAN+rVV10 was off by 0.38 eV on average (70% of their mean size), and too low in 16. On the same structures the error was 0.30 eV (55%) in rev-vdW-DF2, 0.28 eV (51%) in RPBE. RPBE has no dispersion term, so can put a state that dispersion binds, as it does a large adsorbed molecule, far too high. The methods' agreement is therefore also counted without it."], "members": [{"member": "Zr(NMe₂)₄", "note": "Its own record lists a doubt.", "r²SCAN+rVV10": -0.89, "HSE06-D3(BJ)": -0.83, "rev-vdW-DF2": -0.78, "RPBE": -0.11, "ωB97M-V": -0.91}, {"member": "ZrCp(NMe₂)₃", "note": "Its own record lists a doubt.", "r²SCAN+rVV10": -0.82, "HSE06-D3(BJ)": -0.83, "rev-vdW-DF2": -0.75, "RPBE": -0.21, "ωB97M-V": -0.85}], "agreement": {"margin": 0.03, "all methods but RPBE": {"on_each_member's_sign": {"agree": 2, "disagree": 0}, "on_each_pair's_order": {"agree": 0, "disagree": 0, "too_close_to_tell": 1}}, "all methods": {"on_each_member's_sign": {"agree": 2, "disagree": 0}, "on_each_pair's_order": {"agree": 0, "disagree": 1}}, "HSE06-D3(BJ) against r²SCAN+rVV10": {"on_each_member's_sign": {"agree": 2, "disagree": 0}, "on_each_pair's_order": {"agree": 0, "disagree": 0, "too_close_to_tell": 1}, "mean_difference": 0.025, "mean_absolute_difference_as_percent_of_the_mean_size": 4.1, "mean_absolute_difference_in_changes_between_members_as_percent_of_their_mean_size": 100.0}, "rev-vdW-DF2 against r²SCAN+rVV10": {"on_each_member's_sign": {"agree": 2, "disagree": 0}, "on_each_pair's_order": {"agree": 0, "disagree": 0, "too_close_to_tell": 1}, "mean_difference": 0.09, "mean_absolute_difference_as_percent_of_the_mean_size": 10.5, "mean_absolute_difference_in_changes_between_members_as_percent_of_their_mean_size": 57.1}, "ωB97M-V against r²SCAN+rVV10": {"on_each_member's_sign": {"agree": 2, "disagree": 0}, "on_each_pair's_order": {"agree": 1, "disagree": 0}, "mean_difference": -0.025, "mean_absolute_difference_as_percent_of_the_mean_size": 2.9, "mean_absolute_difference_in_changes_between_members_as_percent_of_their_mean_size": 14.3}, "RPBE against r²SCAN+rVV10": {"on_each_member's_sign": {"agree": 2, "disagree": 0}, "on_each_pair's_order": {"agree": 0, "disagree": 1}, "mean_difference": 0.695, "mean_absolute_difference_as_percent_of_the_mean_size": 81.3, "mean_absolute_difference_in_changes_between_members_as_percent_of_their_mean_size": 242.9}}}]}